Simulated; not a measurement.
{"formula": "C15H10CsNO5", "space_group": "P2_1", "property": "band gap under pressure", "method": {"name": "r²SCAN+rVV10, from cells of slightly less and more volume with the shape and atoms relaxed, at 0 K", "program": "dft", "known_error": "In our tests of r²SCAN on nine mostly stiff crystals without moments, the gap's dE/d ln V was on average 1.0 eV from the measured one and its dE/dP 7 meV per GPa, though a soft crystal's error per GPa can be many times that."}, "notes": ["Its molecules, chains or layers are only weakly bound to one another, so the modulus, and any slope per GPa, is rough.", "The remaining notes are on the crystal's structure and ground state.", "The gap in r²SCAN+rVV10 is typically 20 to 30% too narrow, by our tests."], "caution": "Some of these results are doubtful; see the notes after them.", "values": {"gap_slope_with_pressure_meV_per_GPa": -15.1, "gap_slope_with_log_volume_eV": 0.25, "least_direct_gap_slope_with_log_volume_eV": 0.25, "hydrostatic_bulk_modulus_GPa": 16.3}, "structure": {"cell": {"a": 9.258, "b": 6.525, "c": 11.191, "beta": 100.78}, "sites": [["Cs", "2a", 0.0858, -0.0013, 0.1208], ["C", "2a", 0.0773, 0.5075, 0.3169], ["C", "2a", 0.0812, 0.5043, 0.4429], ["C", "2a", 0.2063, 0.5053, 0.2721], ["C", "2a", 0.2156, 0.4917, 0.6554], ["C", "2a", 0.214, 0.5004, 0.5237], ["C", "2a", 0.2684, 0.3025, 0.8998], ["C", "2a", 0.3431, 0.6845, 0.928], ["C", "2a", 0.3439, 0.5039, 0.3521], ["C", "2a", 0.3469, 0.5023, 0.4795], ["C", "2a", 0.3604, 0.4815, 0.8651], ["C", "2a", 0.3873, 0.0023, 0.4829], ["C", "2a", 0.3895, 0.0048, 0.6086], ["C", "2a", 0.4828, 0.5018, 0.561], ["C", "2a", 0.4866, 0.5002, 0.6925], ["C", "2a", 0.4788, 0.506, 0.3105], ["O", "2a", 0.1027, 0.4786, 0.6965], ["O", "2a", 0.2085, 0.3273, 0.99], ["O", "2a", 0.2022, 0.7744, 0.8986], ["O", "2a", 0.2696, 0.141, 0.8382], ["O", "2a", 0.3974, 0, 0.2338], ["N", "2a", 0.3526, 0.4972, 0.7328], ["H", "2a", 0.0197, 0.0043, 0.5211], ["H", "2a", 0.0283, 0.0125, 0.7441], ["H", "2a", 0.2053, 0.5018, 0.1746], ["H", "2a", 0.2193, 0.9201, 0.8776], ["H", "2a", 0.2881, 0.0099, 0.6437], ["H", "2a", 0.2838, 0.0019, 0.4188], ["H", "2a", 0.3713, 0.6527, 0.026], ["H", "2a", 0.4261, 0.7908, 0.9058], ["H", "2a", 0.4743, 0.4364, 0.8997], ["H", "2a", 0.4782, 0.5114, 0.2136]], "relaxed_in": "r²SCAN+rVV10", "starting_structure": "a measured one from the Crystallography Open Database"}, "ground_state": {"method": "r²SCAN+rVV10", "program": "dft", "energy_above_hull_meV_per_atom": 180, "band_gap_eV": 2.25, "magnetic_order": "none"}, "notes_on_the_results": {"notes": ["With 2% less and more volume (steps of 0.02 in ln V), and the shape and atoms relaxed, the pressure changes by +0.35 and −0.30 GPa, which is a bulk modulus of 16.3 GPa. Each 1% of volume changes a by 0.43%, b by 0.37% and c by 0.11%, and the angles too.", "The r²SCAN+rVV10 gap changes by −5 meV when squeezed and by +5 meV when stretched, so dE/d ln V is 0.25 eV and dE/dP is −15.1 meV per GPa.", "The gap stays direct, so the least direct gap has nearly the same slope.", "A slope of under 1 eV in the volume is within the method's error, so even its sign is unsure."]}, "run_times": {"this_property": ["r²SCAN+rVV10 relaxation in a fixed cell, 9 runs (64 atoms, 60 k-points): from 60 s (5 steps) to 2.3 min (11 steps) on 16 vCPUs, summing to 14 min.", "r²SCAN+rVV10 single point with band energies, 3 runs (64 atoms, 18 k-points): from 24 s (bands at 27 k-points) to 67 s (bands at 39 k-points) on 16 vCPUs, summing to 2.0 min.", "Together these used 4.2 vCPU-hours."]}}